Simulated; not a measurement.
{"formula": "BaScZn10", "space_group": "Pmmm", "property": "orbital make-up of the electronic states", "method": {"name": "r²SCAN, with Löwdin's projections of the states", "program": "our DFT code", "known_error": "In our tests on 61 crystals, our DFT code and VASP agreed within 0.05 eV on a centre and 1 point on a share nine times in ten, but another choice of orbitals often changes a share by 10 to 60% of itself, and typically moves a centre by 0.1 eV, or by 0.3 for an early metal's d and 0.7 for a metal's p."}, "notes": ["Our DFT code projects the states on free atoms' orbitals, made orthogonal by Löwdin's method, and our own script averages over energy, so counts and shares are approximate.", "A shell's centre is the mean energy of the middle 80% of its filled states, over all its element's atoms, and its marks are the means around their 10% and 90% points. Its count includes its share of the bonds, so a formally empty shell has one too.", "In our tests against measurement (in arXiv:1505.05245 and arXiv:2007.11150), r²SCAN put the d states of Zn and Cd 1.6 to 3.2 eV too high.", "Energies are from the Fermi level, and states are counted down to −17 eV. A shell may have gaps between its marks, so its centre is a mean and needn't be a level. Weight in a distant band can pull a mark far out, and the centre too.", "Densities of states are of both spins, and are converged to about 5%, except beside narrow peaks and in dips. Those at the Fermi level are averaged over about 0.1 eV, so beside a steep edge they take in its tail.", "The empty d shell of Ba is projected on for the shares, and not for the counts.", "The d shells of Ba and Sc are wide enough to take in part of the neighbours' states, so their weight in the filled states and at the Fermi level can be too high.", "These states are calculated without spin–orbit coupling, which would split Ba 5p."], "caution": "Some of these results are doubtful; see the notes after them.", "structure": {"cell": {"a": 4.166, "b": 5.436, "c": 9.312}, "sites": [["Ba", "1a", 0, 0, 0], ["Sc", "1g", 0, 0.5, 0.5], ["Zn", "1d", 0.5, 0, 0.5], ["Zn", "1f", 0.5, 0.5, 0], ["Zn", "2q", 0, 0, 0.349], ["Zn", "2r", 0, 0.5, 0.1882], ["Zn", "4v", 0.5, 0.2652, 0.2742]], "relaxed_in": "r²SCAN", "starting_structure": "a calculated one from the Alexandria database"}, "values": {"filled_shells": {"Ba 5p": {"electrons_per_atom": 6.0, "centre_eV": -13.51, "lower_mark_eV": -13.6, "upper_mark_eV": -12.6}, "Sc 3d": {"electrons_per_atom": 2.3, "centre_eV": -1.59, "lower_mark_eV": -5.7, "upper_mark_eV": -0.2}, "Zn 3d": {"electrons_per_atom": 10.0, "centre_eV": -7.69, "lower_mark_eV": -8.4, "upper_mark_eV": -7.2}}, "states_at_the_fermi_level_per_eV_per_atom": 0.33, "mean_states_per_eV_per_atom_in_ranges_from_the_fermi_level": {"−1.5 to 0 eV": 0.39, "−0.3 to 0 eV": 0.33, "0 to 0.3 eV": 0.34, "0 to 1.5 eV": 0.37}, "shares_at_the_fermi_level_percent": {"Sc 3d": 25, "Ba 5d": 20, "Zn 3d": 2, "the rest": 54}, "states_at_the_fermi_level_per_eV_per_atom_of_its_element": {"Ba 5d": 0.77, "Sc 3d": 1.0, "Zn 3d": 0.006}}, "ground_state": {"method": "r²SCAN", "program": "our DFT code", "energy_above_hull_meV_per_atom": 79, "magnetic_order": "none"}, "notes_on_the_results": {"notes": ["Within 1.5 eV of the Fermi level the density of states, per eV and atom and averaged over about 0.1 eV, is highest (0.51) at −0.60 eV. Within 1.5 eV of the Fermi level it is lowest (0.29) at +0.65 eV.", "The rest of the states lies in shells that aren't named, such as most elements' outer s, or in no orbital, as between the atoms. At the Fermi level it is so large that the named shells are a poor description. Most metals' empty p shells aren't projected on, so their neighbours' counts and shares take in part of that weight."]}, "run_times": {"this_property": ["Our DFT code, r²SCAN single point with density of states, 2 runs (12 atoms, 252 k-points, 1,344-point k-mesh for the density of states): 20 to 25 s each on 16 vCPUs (AMD EPYC).", "Of these, the runs added for the analysis of the shells (methods run: r²SCAN) used 6.7 vCPU-minutes.", "Of these, the runs added for the analysis of the Fermi level (methods run: r²SCAN) used 5.3 vCPU-minutes.", "A calculation may also rest on runs that weren't added for it."]}}